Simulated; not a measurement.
{"series": "Loss of Cl from MCl2(OiPr)2 as a radical, in the gas", "what_changes": "the central atom, M", "about": "These values are gathered from the members' own records, and the series may have further members that aren't given here. A pair of members is compared in the methods that have both. The methods disagree on it if two put it in opposite orders, each by more than any stated margin, and it's otherwise too close to tell if one is within that margin. Signs are counted likewise. A percentage is null where the mean size is within the margin. Agreement between methods doesn't show that they're right.", "quantities": [{"quantity": "the reaction's enthalpy at 298 K, in kJ/mol", "methods_and_checks": [{"for": ["TiCl2(OiPr)2", "ZrCl2(OiPr)2", "HfCl2(OiPr)2"], "about": "Single points, in Gaussian bases, on PBE0-D3(BJ) structures, with shared vibrational and spin–orbit terms. CCSD(T) is in a triple-zeta basis, with MP2's correction to quadruple zeta. A member may never have been made. The check that follows covers only the members that are marked as within it. On 30 measured transition metals' bond enthalpies (nearly all to F, Cl or methyl, and none of them to Zr or Hf), ωB97M-V is off by a mean of 18 kJ/mol (4.8%), and passes the marks that were set beforehand."}, {"for": ["SiCl2(OiPr)2", "GeCl2(OiPr)2", "SnCl2(OiPr)2"], "about": "Single points, in Gaussian bases, on PBE0-D3(BJ) structures, with shared vibrational and spin–orbit terms. CCSD(T) is in a triple-zeta basis, with MP2's correction to quadruple zeta. A member may never have been made. The check that follows covers only the members that are marked as within it. On 36 measured main-group bond enthalpies (nearly all to H, halogens or alkyls, and none of them to Ga or In), ωB97M-V is off by a mean of 10 kJ/mol (3.1%), and passes the marks that were set beforehand."}], "members": [{"member": "TiCl2(OiPr)2", "note": "It's within the check.", "ωB97M-V": 392.7, "PBE0-D3(BJ)": 404.7, "r²SCAN-D4": 434.2, "ωB97M(2)": 411.4, "CCSD(T)": 408.8}, {"member": "ZrCl2(OiPr)2", "ωB97M-V": 499.1, "PBE0-D3(BJ)": 494.5, "r²SCAN-D4": 498.2, "ωB97M(2)": 495.9, "CCSD(T)": 492.1}, {"member": "HfCl2(OiPr)2", "ωB97M-V": 520.8, "PBE0-D3(BJ)": 512.7, "r²SCAN-D4": 515.5, "ωB97M(2)": 516.3, "CCSD(T)": 516.1}, {"member": "SiCl2(OiPr)2", "note": "It's within the check.", "ωB97M-V": 494.9, "PBE0-D3(BJ)": 474.3, "r²SCAN-D4": 473.5, "ωB97M(2)": 487.6, "CCSD(T)": 482.5}, {"member": "GeCl2(OiPr)2", "note": "It's within the check.", "ωB97M-V": 391.3, "PBE0-D3(BJ)": 385.0, "r²SCAN-D4": 380.1, "ωB97M(2)": 395.9, "CCSD(T)": 394.9}, {"member": "SnCl2(OiPr)2", "note": "It's within the check.", "ωB97M-V": 365.1, "PBE0-D3(BJ)": 355.8, "r²SCAN-D4": 351.5, "ωB97M(2)": 365.3, "CCSD(T)": 361.4}], "agreement": {"margin": 4.0, "all methods": {"on_each_member's_sign": {"agree": 6, "disagree": 0}, "on_each_pair's_order": {"agree": 14, "disagree": 0, "too_close_to_tell": 1}}, "PBE0-D3(BJ) against ωB97M-V": {"on_each_member's_sign": {"agree": 6, "disagree": 0}, "on_each_pair's_order": {"agree": 14, "disagree": 0, "too_close_to_tell": 1}, "mean_difference": -6.15, "mean_absolute_difference_as_percent_of_the_mean_size": 2.3, "mean_absolute_difference_in_changes_between_members_as_percent_of_their_mean_size": 14.9}, "r²SCAN-D4 against ωB97M-V": {"on_each_member's_sign": {"agree": 6, "disagree": 0}, "on_each_pair's_order": {"agree": 14, "disagree": 0, "too_close_to_tell": 1}, "mean_difference": -1.82, "mean_absolute_difference_as_percent_of_the_mean_size": 3.5, "mean_absolute_difference_in_changes_between_members_as_percent_of_their_mean_size": 29.8}, "ωB97M(2) against ωB97M-V": {"on_each_member's_sign": {"agree": 6, "disagree": 0}, "on_each_pair's_order": {"agree": 14, "disagree": 0, "too_close_to_tell": 1}, "mean_difference": 1.42, "mean_absolute_difference_as_percent_of_the_mean_size": 1.4, "mean_absolute_difference_in_changes_between_members_as_percent_of_their_mean_size": 13.3}, "CCSD(T) against ωB97M-V": {"on_each_member's_sign": {"agree": 6, "disagree": 0}, "on_each_pair's_order": {"agree": 14, "disagree": 0, "too_close_to_tell": 1}, "mean_difference": -1.35, "mean_absolute_difference_as_percent_of_the_mean_size": 1.8, "mean_absolute_difference_in_changes_between_members_as_percent_of_their_mean_size": 14.6}}}, {"quantity": "the length of the bond that breaks, in Å", "methods_and_checks": ["Relaxed in PBE0-D3(BJ), in the DFT code. On 33 measured gas-phase bond lengths, PBE0-D3(BJ) is off by a mean of 0.009 Å (0.5%), and passes the marks that were set beforehand."], "members": [{"member": "TiCl2(OiPr)2", "PBE0-D3(BJ)": 2.219}, {"member": "ZrCl2(OiPr)2", "PBE0-D3(BJ)": 2.373}, {"member": "HfCl2(OiPr)2", "PBE0-D3(BJ)": 2.352}, {"member": "SiCl2(OiPr)2", "PBE0-D3(BJ)": 2.051}, {"member": "GeCl2(OiPr)2", "PBE0-D3(BJ)": 2.14}, {"member": "SnCl2(OiPr)2", "PBE0-D3(BJ)": 2.315}]}]}